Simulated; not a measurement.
{"formula": "CsTl2CeCl6", "space_group": "P2_1/c", "property": "electric field gradients and quadrupole couplings", "method": {"name": "r²SCAN+U (U = 1 eV on Ce)", "program": "dft", "known_error": "In our tests on 74 crystals, none a known magnet or with a U, 83 quadrupole couplings lay typically 10% from the measured ones, but small ones can be far off, and in four salts with nearly degenerate d orbitals Fe's Mössbauer splittings were mostly 1.6 to 3 times too large."}, "notes": ["The gradients are for atoms at rest. Vzz is the tensor's principal value of largest size. A coupling is the size of eQVzz/h, for the isotope's tabulated quadrupole moment Q (Stone, IAEA, INDC(NDS)-0833, 2021). A site's number counts its element's sites in the structure's order.", "Spin–orbit coupling is left out, which can move the gradients at and beside Tl and Ce. In our tests it moved some heavy elements' by next to nothing, and Bi's in Bi₂Se₃ by over half.", "We haven't compared a gradient at Tl with measurement, so the known error doesn't cover it.", "The gradients are those of the magnetic state, whose order, uneven filling of the orbitals or slight distortion can give a site a gradient or an asymmetry that the structure's symmetry forbids. Where it makes a site's atoms differ, the largest is given. An NQR line leaves out the hyperfine field of that order, which would split it.", "The remaining notes are on the crystal's structure and ground state.", "In our tests on UO₂, CeO₂ and CeF₃, the gap in r²SCAN+U was about 1 to 3 eV too narrow (against the measured gaps in Chen and Kaltsoyannis, J. Phys. Chem. C 126, 11426, 2022; Lukens et al., Chemical Science, 2023; and Itoh et al., Journal of Luminescence, 2009).", "r²SCAN+U can choose the wrong magnetic order, or give one to a crystal that really has none."], "caution": "Some of these results are doubtful; see the notes after them.", "structure": {"cell": {"a": 7.559, "b": 8.74, "c": 12.854, "beta": 121.72}, "sites": [["Cs", "2a", 0, 0, 0], ["Tl", "4e", 0.2038, 0.0566, 0.7253], ["Ce", "2d", 0.5, 0, 0.5], ["Cl", "4e", 0.155, 0.1509, 0.4708], ["Cl", "4e", 0.2347, 0.7466, 0.8852], ["Cl", "4e", 0.4306, 0.1092, 0.2791]], "relaxed_in": "r²SCAN+U (U = 1 eV on Ce)", "starting_structure": "a calculated one from the Alexandria database"}, "values": {"sites": {"Cs": {"Vzz_1e21_V_per_m2": -7.36, "asymmetry": 0.41, "isotope": "133Cs", "quadrupole_coupling_size_MHz": 0.611, "highest_NQR_line_MHz": 0.129}, "Tl": {"Vzz_1e21_V_per_m2": 3.1, "asymmetry": 0.1}, "Ce": {"Vzz_1e21_V_per_m2": null}, "Cl1": {"Vzz_1e21_V_per_m2": -1.33, "asymmetry": 0.5, "Vzz_axis": "at 72° to its shortest bond (to Ce)", "isotope": "35Cl", "quadrupole_coupling_size_MHz": 2.63, "highest_NQR_line_MHz": 1.37}, "Cl2": {"Vzz_1e21_V_per_m2": -2.51, "asymmetry": 0.97, "isotope": "35Cl", "quadrupole_coupling_size_MHz": 4.97, "highest_NQR_line_MHz": 2.85}, "Cl3": {"Vzz_1e21_V_per_m2": -2.55, "asymmetry": 0.37, "Vzz_axis": "at 90° to its shortest bond (to Ce)", "isotope": "35Cl", "quadrupole_coupling_size_MHz": 5.04, "highest_NQR_line_MHz": 2.58}}}, "ground_state": {"method": "r²SCAN+U", "program": "dft", "energy_above_hull_meV_per_atom": 32, "magnetic_order": "ferromagnetic", "kind_of_order_is_decided_in_this_method": false}, "notes_on_the_results": {"notes": ["In 10²¹ V/m², Vzz comes out as −3.33 (asymmetry 0.67) at Ce. That isn't given as a value, since the f shell may be partly filled, and this calculation can't be relied on for which of its orbitals are filled.", "By Löwdin's projections, Cl1's p orbital along the axis of Vzz holds 1.83 electrons, and the two across it 1.81 each on average; Cl2's p orbital along the axis of Vzz holds 1.87 electrons, and the two across it 1.81 each on average; Cl3's p orbital along the axis of Vzz holds 1.87 electrons, and the two across it 1.80 each on average. These counts move charge from anions to cations, so they compare only between sites with like neighbours, and to about 0.03 electron. In our tests an imbalance of under 0.2 electron followed the gradient poorly.", "Where the asymmetry is near 1, Vzz's sign and axis say little.", "The remaining notes are on the crystal's structure and ground state.", "The magnetic order is undecided, since the lowest states are too close to rank with confidence. The spins lie 7.6 Å or more apart and hardly couple, so they would be paramagnetic at all but the lowest temperatures.", "The electrons with a U may settle in several states, and this is the lowest that a search found in this cell."]}, "run_times": {"this_property": ["r²SCAN+U single point with electric field gradients (20 atoms, 60 k-points, spin-polarised): 65 s on 16 vCPUs (Intel Xeon).", "r²SCAN+U single point (20 atoms, 60 k-points, spin-polarised): 33 s on 16 vCPUs (AMD EPYC).", "Together these used 26 vCPU-minutes."]}}